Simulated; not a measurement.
{"formula": "InTaO4", "space_group": "P2/c", "property": "the elastic constants, and the bulk, shear and Young's moduli", "method": {"name": "small strains, starting from the crystal as relaxed in AM05", "program": "VASP 6.6.1", "run_in": "AM05", "as_run": ["VASP strained the relaxed crystal, in AM05."], "in_general": "The cell is strained slightly along each independent direction, its atoms are relaxed, and the elastic constants are read from the stresses, in the ground state's own method and magnetic order. The moduli are Hill's means for a dense polycrystal at 0 K. They say how a perfect crystal gives at first, and nothing of when it yields or breaks. Our DFT code, VASP or ABINIT gives the forces and stresses, and our own scripts fit the constants to them. Outside our DFT code they also relax the atoms, and they correct VASP's stress for its cutoff."}, "notes": ["VASP strained the relaxed crystal, in AM05."], "structure": {"cell": {"a": 4.839, "b": 5.813, "c": 5.166, "beta": 91.27}, "sites": [["In", "2e", 0, 0.1758, 0.25], ["Ta", "2f", 0.5, 0.6714, 0.25], ["O", "4g", 0.2402, 0.1215, 0.5996], ["O", "4g", 0.2863, 0.3967, 0.0644]], "relaxed_in": "AM05", "starting_structure": "a measured one from the Crystallography Open Database"}, "values": {"bulk_modulus_in_GPa": 178, "shear_modulus_in_GPa": 71, "Young's_modulus_in_GPa": 188}, "notes_on_the_results": {"notes": ["Elastic constants in GPa (atoms relaxed under strains of about 1%, x along a and y in the plane of a and b): C₁₁ = 254, C₁₂ = 147, C₁₃ = 145, C₂₂ = 249, C₂₃ = 113, C₃₃ = 293, C₄₄ = 75.0, C₅₅ = 89.8, C₆₆ = 69.0, C₁₅ = 5.0, C₂₅ = −3.7, C₃₅ = 20.7, C₄₆ = −8.6.", "A polycrystal, by Hill's mean: bulk modulus 178 GPa, shear modulus 70.8 GPa, Young's modulus 188 GPa, Poisson's ratio 0.32."]}, "run_times": {"this_calculation": ["The learned potential PET-OMat, finite-difference Hessian to precondition DFT's relaxation, 9 runs (12 atoms): 8 to 11 s each on 4 vCPUs (AMD EPYC), summing to 87 s.", "VASP, AM05 relaxation in a fixed cell for the elastic constants, 9 runs (12 atoms, 150 k-points): from 5.3 min (2 steps) to 11 min (4 steps) on 16 vCPUs, summing to 71 min.", "Together these used 19 vCPU-hours."]}}